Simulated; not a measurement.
{"formula": "Sm3RuO7", "space_group": "Amm2", "property": "Mössbauer parameters", "of": {"nucleus": "99Ru"}, "method": {"name": "r²SCAN", "program": "our DFT code", "known_error": "In our tests its isomer shifts missed 11 measured ones by 0.06 mm/s on average, of a range of 1.9."}, "notes": ["The parameters are for atoms at rest. Velocities are for the γ ray of 89.4 keV. The coupling is eQVzz, for the excited level's tabulated quadrupole moment Q of +231 mb (Stone, IAEA, INDC(NDS)-0833, 2021).", "The hyperfine field rests on the calculated magnetic order, leaves out its orbital and dipolar parts, which can be as large, and isn't given as a value. In our tests on two oxides, with parallel spins, it was 0.9 and 2.9 times the measured one.", "The isomer shift is against Ru metal, from the density at the nucleus by a straight line that is fitted to the measured shifts of 11 sites. Four of those are complex ions, which we calculated in salts of our own choice. We haven't compared this nucleus's calculated couplings with measured ones. Any hyperfine field from the 4f moments of Sm is left out.", "The gradients are those of the magnetic state, whose order, uneven filling of the orbitals or slight distortion can give a site a gradient or an asymmetry that the structure's symmetry forbids.", "The gradient at Ru depends on how its open d shell is filled, which spin–orbit coupling, left out here, can change. In our tests on four salts of Fe with nearly degenerate d orbitals, the splittings were mostly 1.6 to 3 times too large.", "The remaining notes are on the crystal's structure and ground state.", "Sm is calculated as trivalent, with its 4f electrons held in the core, so their moment and levels are left out. Its PAW file is pslibrary's, regenerated with an added f projector that was set by agreement with VASP.", "Sm's empty 4f level may really lie below the conduction band, and narrow the gap.", "r²SCAN can choose the wrong magnetic order, or give one to a crystal that really has none."], "caution": "The crystal's structure or ground state is in some doubt; see the notes after the results.", "values": {"sites": {"Ru": {"isomer_shift_mm_per_s": 0.05, "quadrupole_coupling_mm_per_s": 0.58, "Vzz_1e21_V_per_m2": 7.47, "asymmetry": 0.02, "Vzz_axis": "towards a neighbouring O", "contact_hyperfine_field_T": null}}}, "structure": {"cell": {"a": 7.431, "b": 10.722, "c": 7.449}, "sites": [["Sm", "4c", 0.2475, 0, 0], ["Sm", "4d", 0, 0.2196, 0.3357], ["Sm", "4e", 0.5, 0.2268, 0.7306], ["Ru", "4c", 0.2515, 0, 0.537], ["O", "2a", 0, 0, 0.4583], ["O", "2b", 0.5, 0, 0.6264], ["O", "4d", 0, 0.1336, 0.0583], ["O", "4e", 0.5, 0.1312, 0.0069], ["O", "8f", 0.2117, 0.126, 0.7279], ["O", "8f", 0.2927, 0.1287, 0.3638]], "relaxed_in": "r²SCAN", "starting_structure": "a measured one from the Crystallography Open Database"}, "ground_state": {"method": "r²SCAN", "program": "our DFT code", "energy_above_hull_meV_per_atom": 0, "magnetic_order_without_4f_moments": "antiferromagnetic"}, "notes_on_the_results": {"notes": ["At Ru the calculation gives a contact hyperfine field of size 48.8 T.", "By Löwdin's projections, Ru's d orbitals hold 5.95 electrons, and dxy + dx²−y² − (dxz + dyz)/2 − dz² is +0.04, with z along the axis of Vzz. These counts move charge from anions to cations, so they compare only between sites with like neighbours, and to about 0.03 electron. A positive imbalance makes Vzz more positive, but uneven p orbitals, which aren't counted, often outweigh it.", "The remaining notes are on the crystal's structure and ground state.", "The crystal's relaxation began in space group Cmcm with 22 atoms in the primitive cell, and didn't keep that symmetry.", "The pattern of the opposed spins is in doubt, since the order that was lowest in rougher runs seems to lack a change of structure by which the ground state gained. In rougher runs, whose k-points may differ, another magnetic order has nearly the lowest one's energy, and a gap in r²SCAN that is about 0.3 eV narrower.", "Without a U, the gap in r²SCAN of a compound with moments on an open d shell can be several times too narrow.", "The ground state leaves out spin–orbit coupling, which is strong on Ru, and can change or remove the moments, and with them the order and any gap."]}, "run_times": {"this_property": ["Our DFT code, r²SCAN single point with electric field gradients (44 atoms, 96 k-points, spin-polarised): 2.1 min on 16 vCPUs (AMD EPYC).", "Our DFT code, r²SCAN single point (44 atoms, 96 k-points, spin-polarised): 3.1 min on 16 vCPUs (AMD EPYC).", "Together these used 84 vCPU-minutes."]}}